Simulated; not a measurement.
{"formula": "La2Co5Zn5", "space_group": "Pmmm", "property": "orbital make-up of the electronic states", "method": {"name": "r²SCAN, with Löwdin's projections of the states", "program": "our DFT code", "known_error": "In our tests on 61 crystals, our DFT code and VASP agreed within 0.05 eV on a centre and 1 point on a share nine times in ten, but another choice of orbitals often changes a share by 10 to 60% of itself, and typically moves a centre by 0.1 eV, or by 0.3 for an early metal's d and 0.7 for a metal's p."}, "notes": ["Our DFT code projects the states on free atoms' orbitals, made orthogonal by Löwdin's method, and our own script averages over energy, so counts and shares are approximate.", "A shell's centre is the mean energy of the middle 80% of its filled states, over all its element's atoms, and its marks are the means around their 10% and 90% points. Its count includes its share of the bonds, so a formally empty shell has one too.", "In our tests against measurement (in arXiv:1505.05245 and arXiv:2007.11150), r²SCAN put the d states of Zn and Cd 1.6 to 3.2 eV too high.", "Energies are from the Fermi level, and states are counted down to −12 eV, or −17 for La 5d and Zn 3d. A shell may have gaps between its marks, so its centre is a mean and needn't be a level. Weight in a distant band can pull a mark far out, and the centre too.", "Densities of states are of both spins, and are converged to about 5%, except beside narrow peaks and in dips. Those at the Fermi level are averaged over about 0.1 eV, so beside a steep edge they take in its tail.", "The rest of the states lies in shells that aren't named, such as most elements' outer s, or in no orbital, as between the atoms. Most metals' empty p shells aren't projected on, so their neighbours' counts and shares take in part of that weight.", "The d shell of La is wide enough to take in part of the neighbours' states, so its weight in the filled states and at the Fermi level can be too high.", "The f shell of La is empty in the free atom, so its count is mixed in from other states, and its weight in the filled states and at the Fermi level depends much on the projection.", "The remaining notes are on the crystal's structure and ground state.", "r²SCAN puts the magnetic metals Cr, Fe and Co too low in energy beside many of their compounds, so one that has been made can seem unstable, most of all where that element is among its competing phases.", "r²SCAN can give a metal moments that are too large, or that the real one lacks, and can choose the wrong order."], "values": {"filled_shells": {"La 5d": {"electrons_per_atom": 2.9, "centre_eV": -2.52, "lower_mark_eV": -6.4, "upper_mark_eV": -0.4}, "La 4f": {"electrons_per_atom": 0.2, "centre_eV": -1.63, "lower_mark_eV": -5.1, "upper_mark_eV": -0.2}, "Co 3d": {"electrons_per_atom": 7.8, "centre_eV": -2.36, "lower_mark_eV": -3.9, "upper_mark_eV": -0.9}, "Zn 3d": {"electrons_per_atom": 9.9, "centre_eV": -7.54, "lower_mark_eV": -7.9, "upper_mark_eV": -7.1}}, "states_at_the_fermi_level_per_eV_per_atom": 0.58, "mean_states_per_eV_per_atom_in_ranges_from_the_fermi_level": {"−1.5 to 0 eV": 0.8, "−0.3 to 0 eV": 0.67, "0 to 0.3 eV": 0.57, "0 to 1.5 eV": 0.75}, "shares_at_the_fermi_level_percent": {"Co 3d": 52, "La 5d": 17, "La 4f": 3, "Zn 3d": 1, "the rest": 27}, "states_at_the_fermi_level_per_eV_per_atom_of_its_element": {"La 5d": 0.58, "La 4f": 0.1, "Co 3d": 0.72, "Zn 3d": 0.012}}, "structure": {"cell": {"a": 4.17, "b": 5.072, "c": 9.136}, "sites": [["La", "1a", 0, 0, 0], ["La", "1g", 0, 0.5, 0.5], ["Co", "1d", 0.5, 0, 0.5], ["Co", "4v", 0.5, 0.2488, 0.2585], ["Zn", "1f", 0.5, 0.5, 0], ["Zn", "2q", 0, 0, 0.3285], ["Zn", "2r", 0, 0.5, 0.1775]], "relaxed_in": "r²SCAN", "starting_structure": "a guess, made by putting other elements into a known structure and scaling its cell"}, "ground_state": {"method": "r²SCAN", "program": "our DFT code", "energy_above_hull_meV_per_atom": 107, "magnetic_order": "antiferromagnetic"}, "notes_on_the_results": {"notes": ["Within 1.5 eV of the Fermi level the density of states, per eV and atom and averaged over about 0.1 eV, is highest (1.32) at +0.85 eV. It stays above half of that from +0.63 to +1.33 eV. Within 1.5 eV of the Fermi level it is lowest (0.55) at +1.45 eV."]}, "run_times": {"this_property": ["Our DFT code, r²SCAN single point with density of states (24 atoms, 140 k-points, 832-point k-mesh for the density of states, spin-polarised): 3.0 min on 16 vCPUs (AMD EPYC)."]}}